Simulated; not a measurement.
{"formula": "Ba2Sc2Bi2P", "space_group": "I4/mmm", "property": "plasma frequency and Fermi velocity", "method": {"name": "r²SCAN+rVV10", "program": "The DFT code and BoltzTraP2 26.3.1", "known_error": "In our tests on 28 metals, its plasma frequencies missed the measured ones by 13% in the median and were mostly too high, most of all in the magnets Fe and FeSn, at 1.7 and 2.6 times the measured."}, "notes": ["BoltzTraP2 interpolated the bands from 244 irreducible k-points. The sums over the Fermi surface are at 300 K, without spin–orbit coupling. The plasma frequency is Drude's, unscreened. All electrons are taken to have one mean free path λ, which isn't calculated. Correlations that make electrons heavier are left out."], "structure": {"cell": {"a": 5.004, "c": 17.861}, "sites": [["Ba", "4e", 0, 0, 0.1727], ["Sc", "4c", 0, 0.5, 0], ["Bi", "4e", 0, 0, 0.3819], ["P", "2a", 0, 0, 0]], "relaxed_in": "r²SCAN+rVV10", "starting_structure": "a calculated one from the Alexandria database"}, "values": {"plasma_frequency_eV": 2.03, "rms_fermi_velocity_1e5_m_per_s": 2.32, "resistivity_times_mean_free_path_1e-16_ohm_m2": 33.5, "lowest_plasma_frequency_eV": 1.29, "highest_plasma_frequency_eV": 2.31, "resistivity_times_mean_free_path_along_best_axis_1e-16_ohm_m2": 27.6, "resistivity_times_mean_free_path_along_worst_axis_1e-16_ohm_m2": 58.5}, "ground_state": {"method": "r²SCAN+rVV10", "program": "dft", "energy_above_hull_meV_per_atom": 29, "magnetic_order": "none"}, "notes_on_the_results": {"notes": ["The plasma frequency is 2.31 eV in the ab plane and 1.29 along c, with a root mean square of 2.03. On their own k-mesh, these sums have 0.93 states per eV and atom at the Fermi level.", "The resistivity times λ is 27.6 × 10⁻¹⁶ Ω m² in the ab plane and 58.5 along c, with a harmonic mean of 33.5."]}, "run_times": {"this_property": ["r²SCAN+rVV10 single point with band energies (7 atoms, 243 k-points, bands at 46 k-points): 15 s on 4 vCPUs (AMD EPYC).", "r²SCAN+rVV10 single point with band energies, 4 runs (7 atoms, 243 k-points): from 8 s (bands at 108 k-points) to 13 s (bands at 320 k-points) on 16 vCPUs (AMD EPYC), summing to 41 s.", "BoltzTraP2, band interpolation and Boltzmann transport, 3 runs (7 atoms, 5 bands): from 3 s (46 irreducible k-points) to 4 s (244 irreducible k-points) on 4 vCPUs (AMD EPYC), summing to 10 s.", "Together these used 13 vCPU-minutes."]}}